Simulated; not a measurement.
{"series": "CHCHCCHCH* → CHCHCCH* + CH*, on the clean faces of conductors", "what_changes": "the face", "about": "These values are gathered from the members' own records, and the series may have further members that aren't given here. A pair of members is compared in the methods that have both. The methods disagree on it if two put it in opposite orders, each by more than any stated margin, and it's otherwise too close to tell if one is within that margin. Signs are counted likewise. A percentage is null where the mean size is within the margin. Agreement between methods doesn't show that they're right.", "quantities": [{"quantity": "the reaction's energy, in eV", "methods_and_checks": ["Plane-wave PAW DFT. rev-vdW-DF2 made the structures and vibrations, from starts that learned potentials proposed, and r²SCAN+rVV10, optB88-vdW and RPBE are single points on those structures. optB88-vdW is close kin to rev-vdW-DF2, so their agreement shows little, and RPBE has no dispersion, so it binds large fragments too weakly. A star marks what is adsorbed. Each fragment is alone in its cell on a clean face, where a film that grows is crowded and rough. Energies are electronic, with no zero-point energy unless they say so. Against 9 binding energies of H, O and small molecules on Ru, Rh and Ir, derived from measurements, the mean absolute error was 0.33 eV (29% of the mean size) in rev-vdW-DF2, 0.49 (43%) in r²SCAN+rVV10, 0.33 (29%) in optB88-vdW and 0.29 (25%) in RPBE. In rev-vdW-DF2, all of them were too strong. RPBE's error is mostly that of NH₃ and two alkanes, which it binds too weakly or not at all. In rev-vdW-DF2, 7 differences between them of over 0.2 eV (0.61 on average) were 25% off, and 100% had the right sign. So rev-vdW-DF2 missed our pass mark (0.2 eV and 25%, with differences under 50% off and 85% right in sign). Trends between faces are barely tested. No measured case had a halogen, a precursor or a large ligand, or was on Mo or a compound."], "members": [{"member": "CoSi₂(110)", "rev-vdW-DF2": 0.84, "r²SCAN+rVV10": 0.77, "optB88-vdW": 0.83, "RPBE": 0.75}, {"member": "Cu(111)", "rev-vdW-DF2": 1.51, "r²SCAN+rVV10": 1.46, "optB88-vdW": 1.55, "RPBE": 1.5}, {"member": "Ir(100)", "rev-vdW-DF2": -0.13, "r²SCAN+rVV10": -0.16, "optB88-vdW": -0.03, "RPBE": -0.14}, {"member": "Mo(110)", "rev-vdW-DF2": -0.7, "r²SCAN+rVV10": -0.83, "optB88-vdW": -0.64, "RPBE": -0.72}], "agreement": {"margin": 0.05, "all methods but RPBE": {"on_each_member's_sign": {"agree": 3, "disagree": 0, "too_close_to_tell": 1}, "on_each_pair's_order": {"agree": 6, "disagree": 0}}, "all methods": {"on_each_member's_sign": {"agree": 3, "disagree": 0, "too_close_to_tell": 1}, "on_each_pair's_order": {"agree": 6, "disagree": 0}}, "r²SCAN+rVV10 against rev-vdW-DF2": {"on_each_member's_sign": {"agree": 4, "disagree": 0}, "on_each_pair's_order": {"agree": 6, "disagree": 0}, "mean_difference": -0.07, "mean_absolute_difference_as_percent_of_the_mean_size": 8.8, "mean_absolute_difference_in_changes_between_members_as_percent_of_their_mean_size": 4.2}, "optB88-vdW against rev-vdW-DF2": {"on_each_member's_sign": {"agree": 3, "disagree": 0, "too_close_to_tell": 1}, "on_each_pair's_order": {"agree": 6, "disagree": 0}, "mean_difference": 0.0475, "mean_absolute_difference_as_percent_of_the_mean_size": 6.6, "mean_absolute_difference_in_changes_between_members_as_percent_of_their_mean_size": 4.6}, "RPBE against rev-vdW-DF2": {"on_each_member's_sign": {"agree": 4, "disagree": 0}, "on_each_pair's_order": {"agree": 6, "disagree": 0}, "mean_difference": -0.0325, "mean_absolute_difference_as_percent_of_the_mean_size": 4.1, "mean_absolute_difference_in_changes_between_members_as_percent_of_their_mean_size": 3.3}}}, {"quantity": "the barrier, as the rise from the reactants to the highest of them, the top and the products, in eV", "methods_and_checks": ["Plane-wave PAW DFT. rev-vdW-DF2 made the structures and vibrations, from starts that learned potentials proposed, and r²SCAN+rVV10, optB88-vdW and RPBE are single points on those structures. optB88-vdW is close kin to rev-vdW-DF2, so their agreement shows little, and RPBE has no dispersion, so it binds large fragments too weakly. A star marks what is adsorbed. Each fragment is alone in its cell on a clean face, where a film that grows is crowded and rough. Energies are electronic, with no zero-point energy unless they say so. Against 15 barriers of small molecules on Ru, Rh, Ir and NiAl, derived from measurements (three are those of functionals that match molecular beams, one of them RPBE), the mean absolute error was 0.41 eV (46% of the mean size) in rev-vdW-DF2, 0.50 (55%) in r²SCAN+rVV10, 0.35 (39%) in optB88-vdW and 0.16 (18%) in RPBE. On average rev-vdW-DF2 put the 7 from the gas 0.56 eV (77%) too low, the 5 splittings on the surface 0.29 eV (31%) too low and the 3 recombinations 0.28 eV (22%) too high. In rev-vdW-DF2, 29 differences between them of over 0.2 eV (0.87 on average) were 58% off, and 86% had the right sign. So rev-vdW-DF2 missed our pass mark (0.2 eV and 25%, with differences under 50% off and 85% right in sign). RPBE met it. Trends between faces are barely tested. No measured case had a halogen, a precursor or a large ligand, or was on Mo or a silicide."], "members": [{"member": "CoSi₂(110)", "rev-vdW-DF2": 1.81, "r²SCAN+rVV10": 1.93, "optB88-vdW": 1.77, "RPBE": 1.87}, {"member": "Cu(111)", "rev-vdW-DF2": 2.09, "r²SCAN+rVV10": 2.21, "optB88-vdW": 2.09, "RPBE": 2.1}, {"member": "Ir(100)", "rev-vdW-DF2": 1.41, "r²SCAN+rVV10": 1.41, "optB88-vdW": 1.44, "RPBE": 1.42}, {"member": "Mo(110)", "rev-vdW-DF2": 0.56, "r²SCAN+rVV10": 0.51, "optB88-vdW": 0.67, "RPBE": 0.61}], "agreement": {"margin": 0.05, "all methods but RPBE": {"on_each_member's_sign": {"agree": 4, "disagree": 0}, "on_each_pair's_order": {"agree": 6, "disagree": 0}}, "all methods": {"on_each_member's_sign": {"agree": 4, "disagree": 0}, "on_each_pair's_order": {"agree": 6, "disagree": 0}}, "r²SCAN+rVV10 against rev-vdW-DF2": {"on_each_member's_sign": {"agree": 4, "disagree": 0}, "on_each_pair's_order": {"agree": 6, "disagree": 0}, "mean_difference": 0.0475, "mean_absolute_difference_as_percent_of_the_mean_size": 4.9, "mean_absolute_difference_in_changes_between_members_as_percent_of_their_mean_size": 12.6}, "optB88-vdW against rev-vdW-DF2": {"on_each_member's_sign": {"agree": 4, "disagree": 0}, "on_each_pair's_order": {"agree": 6, "disagree": 0}, "mean_difference": 0.025, "mean_absolute_difference_as_percent_of_the_mean_size": 3.1, "mean_absolute_difference_in_changes_between_members_as_percent_of_their_mean_size": 9.6}, "RPBE against rev-vdW-DF2": {"on_each_member's_sign": {"agree": 4, "disagree": 0}, "on_each_pair's_order": {"agree": 6, "disagree": 0}, "mean_difference": 0.0325, "mean_absolute_difference_as_percent_of_the_mean_size": 2.2, "mean_absolute_difference_in_changes_between_members_as_percent_of_their_mean_size": 3.8}}}]}